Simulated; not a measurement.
{"formula": "BaRhPdSi2", "space_group": "I-4m2", "property": "optical response and colour of a metal", "method": {"name": "r²SCAN", "program": "dft", "known_error": "In our tests on 21 metals, its reflectance near 633 nm missed the measured one by 4 percentage points in the median, but by 19 to 28 in copper, TiN and AuAl₂, and in an earlier test by 38 in VN."}, "notes": ["The spectrum is that of independent particles, without local fields or spin–orbit coupling. The free electrons' damping isn't calculated, but taken as 0.1 eV. The transitions between bands are smeared by 0.1 eV, and their lifetimes, which would smooth peaks and dips, are left out.", "A reflectance is a flat surface's at normal incidence, and the colour is that of its mirror reflection in daylight. They and ε are means over polarisations. The film is free-standing and has that mean ε, and the sunlight is AM1.5G. The sphere is far smaller than the wavelength, and a value for a range is a mean over photon energy.", "The lowest plasmon is taken as the first energy at which ε₁ rises through zero with an ε₂ under 2, or under 5 if that zero is sharp. The strongest peak of energy loss can lie far higher. Over 8 eV ε₁ often grazes zero, so the plasmon can be many eV wide, and another zero could have counted. Its energy hasn't been tested against measurement."], "structure": {"cell": {"a": 4.12, "c": 12.5}, "sites": [["Ba", "2a", 0, 0, 0], ["Rh", "2c", 0, 0.5, 0.25], ["Pd", "2d", 0, 0.5, 0.75], ["Si", "4e", 0, 0, 0.3463]], "relaxed_in": "r²SCAN", "starting_structure": "a calculated one from the Alexandria database"}, "values": {"unscreened_plasma_energy_of_free_electrons_eV": 4.01, "least_unscreened_plasma_energy_over_polarisations_eV": 2.99, "polarisation_of_plasmon_and_onset": "across c", "lowest_plasmon_eV": 11.66, "interband_onset_eV": null, "reflectance_percent": {"450 nm": 40, "550 nm": 42, "633 nm": 57, "650 nm": 59}, "permittivity_at_633_nm": {"ε1": -5.6, "ε2": 10}, "interband_ε2": {"0.5 eV": 39, "0.75 eV": 20, "1 eV": 15, "1.25 eV": 15, "1.5 eV": 20, "2 eV": 9.2, "3 eV": 7.7, "5 eV": 6.0}, "plasmonic_quality_−ε1/ε2_at_633_nm": 0.54, "colour_CIELAB": {"L*": 73, "a*": 5, "b*": 5, "C*": 7}, "sunlight_absorbed_by_an_opaque_piece_percent": 46, "daylight_through_a_10_nm_film_percent": 42, "width_of_hyperbolic_range_eV": 0.0, "absorption_of_a_small_sphere_in_water_um2_per_um3": {"400 to 700 nm": 25, "700 to 1350 nm": 7.7}, "mean_interband_ε2_from_800_to_2500_nm": 19}, "ground_state": {"method": "r²SCAN", "program": "dft", "energy_above_hull_meV_per_atom": 95, "magnetic_order": "none"}, "notes_on_the_results": {"notes": ["The free electrons' plasma energy is 4.01 eV (4.4 across c and 3.0 along c). The plasmon is given for light polarised across c, where the crystal conducts best. That polarisation's ε₁ first rises through zero at 1.34 eV, but with an ε₂ of 15 that is too damped to count as a plasmon. The lowest zero that is sharp, or has little loss, is the plasmon at 11.66 eV.", "Up to 8 eV, the mean ε₂ of the transitions between bands has a local peak of 20 at 1.6 eV. For light polarised across c, the ε₂ of the transitions between bands is already over 1 at 0.3 eV, the lowest energy that is looked at, so no onset is given. A clear window, in which it stays under 1 just above the plasmon, is looked for only where the plasmon lies under 5 eV.", "At 633 nm, depending on the polarisation, it reflects 56% across c and 59% along c, a contrast of 3 points.", "The absorption of a small sphere of it in water has no strong, clear peak between 0.5 and 5 eV, but rises to 62 μm² per μm³ by 5 eV. The sphere's plasmon needs ε₁ near −3.5 and a small ε₂.", "From 2.55 eV to 4.36 eV, ε₁ is negative for one polarisation and positive for another, and that is the widest of several such stretches. But to count as hyperbolic it has to be larger in size than ε₂ in both, and no such range is 0.05 eV wide. Within that stretch it comes nearest at 3.60 eV, where ε is −2.0 + 7.3i across c and 4.5 + 7.4i along c."]}, "run_times": {"this_property": ["r²SCAN single point with independent-particle optics (5 atoms, 576 k-points, 75 bands, k·p interpolation between the k-points): 72 s on 4 vCPUs (Intel Xeon)."]}}